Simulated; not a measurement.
{"formula": "InPO4", "space_group": "Cmcm", "property": "spin–orbit splittings at the band edges", "method": {"name": "r²SCAN with spin–orbit coupling", "program": "dft", "known_error": "In our tests on 11 semiconductors with no atom heavier than tellurium, r²SCAN's split-off energies were typically 5% under the measured ones (in Carrier and Wei, arXiv:cond-mat/0403409), while its gaps are usually too narrow, and its spin splittings have had only one test against measurement (Sakano et al., arXiv:1205.3005)."}, "notes": ["The bands, and so the gap, were made self-consistent with spin–orbit coupling, with no atom moved.", "The crystal has an inversion, which with time reversal keeps every level twofold, so no band's spins are split.", "Coordinates of k are in the reciprocal axes of the conventional cell.", "The remaining notes are on the crystal's structure and ground state.", "A crystal with this formula and space group has been made, but this one began from another, predicted structure, and needn't have the same arrangement of atoms.", "The gap in r²SCAN is typically 20 to 30% too narrow, by our tests."], "values": {"r²SCAN_gap_without_the_coupling_eV": 3.52, "r²SCAN_gap_with_the_coupling_eV": 3.52, "valence_top_at": "near k = (0, 0.92, 0.23)", "conduction_bottom_at": "Γ", "valence_spin_splitting_meV": 0, "valence_spin_splitting_coefficient_α_eV_Å": 0, "conduction_spin_splitting_meV": 0, "conduction_spin_splitting_coefficient_α_eV_Å": 0}, "measured": ["Measured: band gap 4.5 eV (orthorhombic)."], "structure": {"cell": {"a": 6.588, "b": 6.949, "c": 6.412}, "sites": [["In", "4c", 0, 0.0984, 0.25], ["P", "4c", 0, 0.6687, 0.25], ["O", "8f", 0, 0.1879, 0.5637], ["O", "8g", 0.1869, 0.5407, 0.25]], "relaxed_in": "r²SCAN", "starting_structure": "a calculated one from the Alexandria database"}, "ground_state": {"method": "r²SCAN", "program": "dft", "energy_above_hull_meV_per_atom": 53, "magnetic_order": "none"}, "notes_on_the_results": {"notes": ["Without the coupling, neither edge is a threefold level that lies clear of the other bands, so no split-off energy is given.", "The remaining notes are on the crystal's structure and ground state.", "The crystal lies 53 meV per atom above another structure of this formula, a measured one (COD 2310636) in space group Cmcm too but with its atoms arranged differently."]}, "run_times": {"this_property": ["r²SCAN+SOC single point with band energies (12 atoms, 72 k-points, with a search for the band edges over many further k-points): 8 s on 16 vCPUs (AMD EPYC)."]}}